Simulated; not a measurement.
{"formula": "LiCa2ReN4", "space_group": "P2_1/m", "property": "refractive index and optical absorption", "method": {"name": "r²SCAN by independent particles, moved to HSE06's gap, without excitons, local fields, phonons or spin–orbit coupling", "program": "dft", "known_error": "In our tests on 54 crystals with direct gaps over 1.2 eV, it missed the refractive index measured below the gap by 3% on average, while Abbe numbers were about a quarter too high, and absorption near the edge was often only half the measured."}, "notes": ["If p, d or f levels of Re form a band edge, spin–orbit coupling mixes them, which can brighten a weak or forbidden transition, though not one that parity forbids, and can shrink the spread between polarisations.", "The onsets share the error of HSE06's gap. In our tests on 150 semiconductors to which it gave 1 to 4 eV, HSE06 missed the measured gap by 0.3 eV on average, and was up to about 1 eV too narrow in ionic ones.", "The remaining notes are on the crystal's structure and ground state.", "The gap in r²SCAN is typically 20 to 30% too narrow, by our tests."], "values": {"refractive_index_at_long_wavelengths": 2.4, "electronic_permittivity": 5.78, "refractive_index_at_589_nm": 2.53, "refractive_index_at_589_nm_by_polarisation": {"along b": 2.49, "at 3° from c": 2.52, "nearly perpendicular to the bc plane": 2.59}, "birefringence_at_long_wavelengths": 0.09, "birefringence_at_589_nm": 0.103, "abbe_number": 14, "onset_of_direct_absorption_at_1_per_μm_eV": 3.52, "onset_above_band_gap_eV": 0.79, "onset_of_direct_absorption_at_10_per_μm_eV": 3.82, "direct_absorption_at_589_nm_per_μm": 0, "efficiency_of_an_ideal_solar_cell_0.5_μm_thick_by_direct_absorption_percent": 1.4}, "structure": {"cell": {"a": 5.861, "b": 5.747, "c": 6.56, "beta": 106.26}, "sites": [["Li", "2e", 0.21, 0.25, 0.3094], ["Ca", "2e", 0.7308, 0.25, 0.4325], ["Ca", "2e", 0.7743, 0.25, 0.9477], ["Re", "2e", 0.2331, 0.25, 0.8039], ["N", "2e", 0.4083, 0.25, 0.0785], ["N", "2e", 0.4267, 0.25, 0.6289], ["N", "4f", 0.0327, 0.0033, 0.7521]], "relaxed_in": "r²SCAN", "starting_structure": "a guess, made by putting other elements into another crystal's structure, and relaxing or resizing it with learned potentials"}, "ground_state": {"method": "r²SCAN", "program": "dft", "energy_above_hull_meV_per_atom": 0, "magnetic_order": "none"}, "notes_on_the_results": {"notes": ["Every transition is moved up by 0.67 eV, which makes the least direct gap 2.78 eV, as in HSE06. The band gap in HSE06 is 2.73 eV, and without phonons nothing is absorbed between the two.", "The transition across r²SCAN's least direct gap, at Γ, is forbidden or nearly so: its Kane energy 2|p|²/m is under 0.01 eV. The first transition at that point whose mean Kane energy is 1 eV or more lies 0.77 eV higher.", "Direct absorption that is under 1 per μm, but can still matter in a thick piece, begins at the least direct gap of 2.78 eV.", "Some polarisation reaches 1 per μm at 3.43 eV, and at 3.77 eV all of them do, a spread of 0.34 eV. The first polarisation lies at 7° from c and the last nearly perpendicular to the bc plane, 86° apart.", "Up to 10 eV, the mean ε₂, smoothed by 0.1 eV, has peaks of 7.7 at 4.7 eV, 6.2 at 5.9 eV and 7.8 at 8.0 eV.", "Sunlight (AM1.5G) offers 3.7 mA/cm² above the band gap of 2.73 eV, of which a film 500 nm thick on a mirror, with no reflection at its front, absorbs 0.6 by direct transitions. With only the radiative loss of a perfect absorber with that gap, a film's efficiency would be 1.4%."]}, "run_times": {"this_property": ["HSE06 single point with band energies (16 atoms, 40 k-points, bands at 3 k-points): 30 s on 16 vCPUs (Intel Xeon).", "r²SCAN single point with independent-particle optics (16 atoms, 80 k-points, 135 bands, k·p interpolation between the k-points): 78 s on 4 vCPUs (Intel Xeon).", "r²SCAN single point with independent-particle optics (16 atoms, 80 k-points, 1 k-point for the optics, 53 empty bands): 25 s on 4 vCPUs (Intel Xeon).", "Together these used 15 vCPU-minutes."]}}